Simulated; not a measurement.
{"formula": "PbAlO(BO3)", "space_group": "Pnma", "property": "relaxed structure and ground state", "method": {"name": "LDA", "program": "dft", "in_general": "The crystal is relaxed with density functional theory in a plane-wave PAW code, using LDA, the local density approximation, with spin. DFT starts from a learned potential's guess (PET-MAD or PET-OMat) where that lies near the starting structure, and from the starting structure too where the guess goes far. A few collinear magnetic orders are tried wherever a moment survives, and the relaxation keeps the starting symmetry unless such an order lowers it. All this is at 0 K, for perfectly ordered crystals, without zero-point energy, spin–orbit coupling, a Hubbard U or long-range dispersion forces.", "caveats": ["Spin–orbit coupling, which is left out, may narrow this gap. In our tests on 186 insulators with lead, pooled over methods from PBE and r²SCAN to hybrids and G₀W₀, it took 0.3 eV off the gap in the median, and up to 1.4.", "Its PAW files were made for PBE, and in tests two programs' LDA formation energies typically differed by 0.01 eV per atom, and by 0.02 in oxides."]}, "values": {"volume_Å3_per_atom": 11.1, "density_g_per_cm3": 6.6, "formation_energy_eV_per_atom": -2.626, "band_gap_eV": 2.74, "least_direct_gap_eV": 2.87, "magnetic_order": "none"}, "structure": {"cell": {"a": 6.804, "b": 5.693, "c": 8.025}, "sites": [["Pb", "4c", 0.0539, 0.25, 0.362], ["Al", "4a", 0, 0, 0], ["B", "4c", 0.2721, 0.25, 0.7584], ["O", "4c", 0.1673, 0.25, 0.9043], ["O", "4c", 0.3956, 0.25, 0.3903], ["O", "8d", 0.1728, 0.5422, 0.1851]], "relaxed_in": "LDA", "starting_structure": "a measured one from the Crystallography Open Database", "before_relaxation": {"space_group": "Pnma", "cell": {"a": 6.921, "b": 5.713, "c": 8.021}, "sites": [["Pb", "4c", 0.0623, 0.25, 0.3619], ["Al", "4a", 0, 0, 0], ["B", "4c", 0.2701, 0.25, 0.7585], ["O", "4c", 0.1669, 0.25, 0.9039], ["O", "4c", 0.4002, 0.25, 0.3885], ["O", "8d", 0.1722, 0.5436, 0.1844]]}}, "measured": ["Measured at an unlisted temperature: a = 6.921 Å, b = 5.713 Å and c = 8.021 Å (Park et al., Solid State Sciences 5, 565, 2003; COD 1533961). The relaxed volume is 2.0% smaller. In the measured cell, the relaxed fractional coordinates put every atom within 0.06 Å of its measured place."], "notes_on_the_results": {"notes": ["Relaxed PbAlO(BO₃): space group Pnma, 28 atoms in the primitive cell, 11.10 Å³ per atom, 6.60 g/cm³", "Neighbours: Pb has 4 O (1 at 2.29, 2 at 2.33 and 1 at 2.34 Å) [PbO₄, all to one side, with angles of 68, 73, 91 and 124°]. Al has 6 O (2 at 1.82, 2 at 1.91 and 2 at 1.98 Å) [AlO₆ octahedron, angles 81 to 99°]. B has 3 O at 1.37 Å. O1 has 1 B at 1.37 Å and 2 Al at 1.98 Å. O2 has 2 Al at 1.82 Å (103° apart) and 2 Pb at 2.29 and 2.34 Å. O3 has 1 B at 1.37 Å, 1 Al at 1.91 Å (B–O–Al 128°) and 1 Pb at 2.33 Å. The shortest Al–Al distance is 2.85 Å, Pb–Al 3.26 Å and Pb–Pb 3.68 Å.", "Formation energy: −2.626 eV per atom, from fcc Pb (space group Fm-3m), fcc Al (space group Fm-3m), α-rhombohedral B (space group R-3m) and O₂ molecules.", "Magnetism: no moments survive from a start with parallel spins.", "Band gap (LDA): 2.74 eV, indirect, from Γ to a point near k = (0.02, 0.24, 0.29). The least direct gap is 2.87 eV, at a point near k = (0, 0.08, 0). Spin–orbit coupling, which is left out, may narrow this gap. In our tests on 186 insulators with lead, pooled over methods from PBE and r²SCAN to hybrids and G₀W₀, it took 0.3 eV off the gap in the median, and up to 1.4. Here k is in the reciprocal axes of the conventional cell."]}, "run_times": {"this_calculation": ["LDA single point, 2 runs (28 atoms): 16 s (120 k-points) and 26 s (36 k-points, spin-polarised) on 4 vCPUs (AMD EPYC).", "LDA relaxation (28 atoms, 36 k-points, 8 steps): 33 s on 4 vCPUs (AMD EPYC).", "LDA single point with band energies (28 atoms, 36 k-points, bands at 73 k-points): 10 s on 16 vCPUs (Intel Xeon).", "LDA single point with band energies, 2 runs (28 atoms, 36 k-points): 20 s (bands at 30 k-points) and 22 s (bands at 25 k-points) on 4 vCPUs (AMD EPYC).", "Together these used 10 vCPU-minutes."]}}